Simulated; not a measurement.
{"step": "CH3CHCH3* → CH3CHCH2* + H*", "face": "C54-TiSi₂(131)", "about": "Part of a network of reactions for the thermal atomic layer deposition of TiSi2 on itself. The slab was cut from the crystal at rev-vdW-DF2's lattice (a = 4.805, b = 8.267, c = 8.541 Å), and is 7.5 Å thick, with its lowest 50% of atoms held and Si and Ti outermost. In rev-vdW-DF2 its surface energy is 10% above that of the lowest face that was tried, (111), at chemical potentials midway between those of the film's equilibria with its two neighbouring solids. In rev-vdW-DF2's tests of this slab with Cl, CO and an adatom, a finer k-mesh than the energies' moved an energy of adsorption by up to 0.01 eV (0.8%), a wider cell (where the site was the same) by 0.008 eV (0.5%), and more held layers by 0.01 eV (0.7%), where the percentages are of those energies' mean size. By rev-vdW-DF2's static energies this ending would take up more Si even at the film's Si-poor limit, so a lone fragment here binds to a face that would probably be partly covered. The film is taken to be this form of the crystal, though it may grow in another, or be amorphous.", "method": "Plane-wave PAW DFT in our DFT code. rev-vdW-DF2 made the structures and vibrations, from starts that learned potentials proposed, and r²SCAN+rVV10, optB88-vdW and RPBE are single points on those structures. optB88-vdW is close kin to rev-vdW-DF2, so their agreement shows little, and RPBE has no dispersion, so it binds large fragments too weakly. A star marks what is adsorbed. Each fragment is alone in its cell on a clean face, where a film that grows is crowded and rough. Energies are electronic, with no zero-point energy unless they say so. The slab is Ti24Si48, with its lowest 36 atoms held, in a cell of 1.11 nm² by 25 Å, with a dipole correction. Its k-mesh is 2×2 shifted for structures and 3×3 shifted for energies, which are extrapolated from a Gaussian smearing of 0.2 eV. Each energy had a search for lower electronic states. rev-vdW-DF2's also tested for a magnet, and the other methods have spin only where it found one. Wavenumbers are with the slab held still, so by the reduced mass the stretch of a bond to one of its atoms is too low, by up to about half where that atom is much the lighter. Reactants and products are each at their lowest found, and apart, from runs that aren't among those timed here. Atoms count as bonded within 1.22 times the sum of their covalent radii plus 0.1 Å, and hollows of different stacking aren't told apart.", "search": "The learned potential PET-MAD began 18 scans and 40 guesses with the bonds half made, and refined the lowest, which it also tried at 24 other places. Another learned potential climbed from 32 copies of the lowest tops. DFT tried 4 of the lowest paths, and a lower one may exist. Moves between sites and conformers are taken to be faster than the step. One calculator jumped between all these structures, which is the likely cause of any warning on its trajectory's energy.", "known_errors": ["Against 15 barriers of small molecules on Ru, Rh, Ir and NiAl, derived from measurements (three are those of functionals that match molecular beams, one of them RPBE), the mean absolute error was 0.41 eV (46% of the mean size) in rev-vdW-DF2, 0.50 (55%) in r²SCAN+rVV10, 0.35 (39%) in optB88-vdW and 0.16 (18%) in RPBE. On average rev-vdW-DF2 put the 7 from the gas 0.56 eV (77%) too low, the 5 splittings on the surface 0.29 eV (31%) too low and the 3 recombinations 0.28 eV (22%) too high. In rev-vdW-DF2, 29 differences between them of over 0.2 eV (0.87 on average) were 58% off, and 86% had the right sign. So rev-vdW-DF2 missed our pass mark (0.2 eV and 25%, with differences under 50% off and 85% right in sign). RPBE met it. Trends between faces are barely tested. No measured case had a halogen, a precursor or a large ligand, or was on Mo or a silicide.", "A random 162 steps were searched again on PET-MAD alone, about three times as hard and from another seed. In rev-vdW-DF2 its top was over 0.1 eV lower (about 14% of a typical barrier) in 24, and that much higher in 11. Only 10 of the lower ones were converged saddles that lead to the products, and those were at most 0.5 eV lower.", "As a test of the program alone, VASP made r²SCAN+rVV10 single points on the same structures for 1099 steps of smaller fragments without spin. Its barriers differed from our DFT code's by a mean 0.004 eV (0.6% of their mean size), and by at most 0.03."], "outcome": "The top is a saddle that was converged on DFT's forces, with a negative curvature along its mode. DFT relaxations from its two sides gave the structures before and after it. Those could stop at 0.05 eV/Å, so either may be a shelf and no true minimum.", "top_above_the_reactants_eV": {"rev-vdW-DF2": 0.68, "r²SCAN+rVV10": 0.8, "optB88-vdW": 0.69, "RPBE": 0.71, "range": "0.12 eV, 17% of their mean size (0.12 eV without RPBE)"}, "reaction_energy_eV": {"rev-vdW-DF2": 0.14, "r²SCAN+rVV10": 0.18, "optB88-vdW": 0.17, "RPBE": 0.25, "range": "0.11 eV, 59% of their mean size (0.04 eV without RPBE)", "signs": "agree"}, "rates": {"about": "By transition-state theory, at kT/h over the highest in free energy of the top and the two sides, with no tunnelling, diffusion or count of equivalent paths. Where two fragments meet, a constant is per site, and is to be multiplied by both coverages. The adsorbate's atoms vibrate harmonically on a rigid slab, with imaginary modes and those under 50 cm⁻¹ raised to that, which understates the entropy of what is loosely bound.", "°C": [200, 300, 400], "forward": {"rev-vdW-DF2_zero_point_change_to_the_top_eV": -0.15, "rev-vdW-DF2_prefactor_over_the_top_at_300_°C_per_s": "2.1e+13", "log10_rate_constant_per_s": {"rev-vdW-DF2": [7.6, 8.7, 9.4], "r²SCAN+rVV10": [6.3, 7.6, 8.5], "optB88-vdW": [7.5, 8.6, 9.4], "RPBE": [7.3, 8.4, 9.2], "range": [1.3, 1.1, 0.9], "range_without_RPBE": [1.3, 1.1, 0.9]}}, "backward": {"rev-vdW-DF2_zero_point_change_to_the_top_eV": -0.01, "rev-vdW-DF2_prefactor_over_the_top_at_300_°C_per_s": "7.1e+13", "log10_rate_constant_per_s": {"rev-vdW-DF2": [8.1, 9.2, 10.0], "r²SCAN+rVV10": [7.3, 8.5, 9.4], "optB88-vdW": [8.4, 9.5, 10.2], "RPBE": [9.0, 9.9, 10.6], "range": [1.7, 1.4, 1.2], "range_without_RPBE": [1.1, 1.0, 0.8]}}}, "in_rev-vdW-DF2": {"apart": {"CH3CHCH3*": "C to 1 Ti; C to 1 Si", "CH3CHCH2*": "C to 1 Si; C to 1 Si and 1 Ti; H to 1 Ti", "H*": "H to 2 Ti"}, "along_the_path": {"before": {"eV_against_the_top_on_the_structures_mesh": -0.37, "parting_C1–H4_Å": 1.16, "bonded": "C to 1 Ti (×2); H to 1 Ti"}, "top": {"eV_against_the_top_on_the_structures_mesh": 0.0, "parting_C1–H4_Å": 1.69, "bonded": "C to 1 Ti (×2); H to 1 Si and 1 Ti"}, "after": {"eV_against_the_top_on_the_structures_mesh": -0.06, "parting_C1–H4_Å": 2.21, "bonded": "C to 1 Ti (×2); H to 1 Si and 1 Ti"}}, "at_the_top": {"bonds_to_the_slab_Å": {"C1–Ti(s)": [2.43], "H4–Si(s)": [1.79], "H4–Ti(s)": [1.79], "C5–Ti(s)": [2.41]}, "own_bonds_Å": {"C1–C5": 1.4, "C5–C7": 1.51}, "bader_charge_e": -0.58, "bader_charges_e": {"C1": -0.15, "C5": -0.18, "C7": 0.03}, "work_function_eV": {"clean": 4.38, "with_it": 4.23}, "d_band_centre_of_the_bonded_atoms_when_clean_eV": 0.95, "largest_move_of_a_slab_atom_Å": 0.12, "wavenumbers_cm-1": "516i 55 95 115 195 223 303 390 424 504 782 857 905 989 1011 1057 1154 1224 1350 1365 1421 1433 1463 1541 2902 2962 2995 2999 3031 3084", "structure_Å": "C1 0.00 0.00 2.38; H2 -1.02 0.06 2.78; H3 0.50 -0.96 2.53; H4 -0.67 -0.63 0.96; C5 0.77 1.17 2.33; H6 1.86 1.05 2.36; C7 0.24 2.48 2.84; H8 0.74 3.35 2.38; H9 -0.84 2.58 2.65; H10 0.39 2.55 3.93; Ti(s) 0.30 0.56 0.04; Si(s) -1.19 -1.41 -0.57"}}, "run_times": ["a search for a fragment's poses with the learned potential PET-MAD (82 atoms): 417 s on 16 vCPUs (Intel Xeon).", "a search for a step's saddles with the learned potential PET-MAD (82 atoms): 527 s on 16 vCPUs (Intel Xeon).", "rev-vdW-DF2 search for a saddle and its ends in our DFT code, with the learned potential PET-MAD choosing the steps, 2 runs (82 atoms): 212 to 755 s each on 16 vCPUs (AMD EPYC, Intel Xeon).", "rev-vdW-DF2 relaxation of a slab in our DFT code (72 atoms): 31 s on 16 vCPUs (AMD EPYC).", "rev-vdW-DF2 single point on a slab in our DFT code, with a search for lower electronic states, 3 runs (72 to 82 atoms): 14 to 470 s each on 16 vCPUs (AMD EPYC, Intel Xeon).", "r²SCAN+rVV10 single point on a slab in our DFT code, with a search for lower electronic states, 2 runs (72 to 82 atoms): 104 to 227 s each on 16 vCPUs (AMD EPYC, Intel Xeon).", "optB88-vdW single point on a slab in our DFT code, with a search for lower electronic states, 2 runs (72 to 82 atoms): 31 to 47 s each on 16 vCPUs (AMD EPYC, Intel Xeon).", "RPBE single point on a slab in our DFT code, with a search for lower electronic states, 2 runs (72 to 82 atoms): 31 to 40 s each on 16 vCPUs (AMD EPYC, Intel Xeon).", "searches for saddles and their ends with a learned potential, and not DFT (82 atoms): 24 s on one shared H100.", "rev-vdW-DF2 force constants of an adsorbate by finite differences in our DFT code, 2 runs (82 atoms): 295 to 296 s each on 16 vCPUs (AMD EPYC)."]}